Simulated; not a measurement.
{"formula": "CsIn3Cl8", "space_group": "P-3m1", "property": "Bader charges", "method": {"name": "r²SCAN+rVV10, with Bader's analysis of the density", "program": "our DFT code", "known_error": "In our tests on over 100 crystals, our DFT code's and VASP's mean charges of an element differed by 0.01 e in the median, and by about 0.3 e at most, in perchlorates, where our DFT code's match a calculation with all the electrons."}, "notes": ["Sites are numbered by element in the order of the structure's list, and are given only where an element's atoms differ by 0.05 e or more.", "A Bader charge is not an oxidation state: in a salt it's usually smaller, and in an alloy it also counts how the atoms share the space.", "Our own script averages the atoms' charges, and gives any maximum of the density on a bond between two like atoms of a non-metal or metalloid to those atoms.", "The remaining notes are on the crystal's structure and ground state.", "The gap of a halide in r²SCAN+rVV10 is typically 25 to 35% too narrow, by our tests."], "structure": {"cell": {"a": 7.48, "c": 10.205}, "sites": [["Cs", "1a", 0, 0, 0], ["In", "1b", 0, 0, 0.5], ["In", "2d", "1/3", "2/3", 0.1919], ["Cl", "2d", "1/3", "2/3", 0.9604], ["Cl", "6i", 0.1618, 0.8382, 0.2747]], "relaxed_in": "r²SCAN+rVV10", "starting_structure": "a calculated one from the Alexandria database"}, "values": {"mean_charges_e": {"Cs": 0.89, "In": 1.41, "Cl": -0.64}, "charges_of_unlike_sites_e": {"In1": 0.88, "In2": 1.67}, "mean_basin_volumes_Å3": {"Cs": 41.1, "In": 22.2, "Cl": 37.1}}, "ground_state": {"method": "r²SCAN+rVV10", "program": "our DFT code", "energy_above_hull_meV_per_atom": 122, "magnetic_order": "none"}, "notes_on_the_results": {"notes": ["The basins leave out 18% of the cell, where the density is under 0.001 electrons per bohr³."]}, "run_times": {"this_property": ["Our DFT code, r²SCAN+rVV10 single point with Bader charges (12 atoms, 100 k-points): 42 s on 4 vCPUs (Intel Xeon)."]}}